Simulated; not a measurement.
{"material": "amorphous Si₆₁Al₁₅Mg₁₃Ca₁₁ oxynitride with 45% N", "nominal_atomic_percent": {"Al": 6.31, "Ca": 4.63, "Mg": 5.47, "N": 26.06, "O": 31.85, "Si": 25.68}, "how_its_cells_were_made": "The learned potential PET-MAD-S 1.6 cooled 6 melts of about 101 atoms (starting temperature 3400 to 4200 K) at 74 to 92 K/ps, with its pressure corrected to DFT's, to 45% of their starting temperature, and then to 300 K in a few ps. VASP, in r²SCAN+rVV10 without spin, then relaxed each glass's atoms and volume at 0 K. Springs kept the hot anions from pairing. So fast a quench leaves more disorder than a real glass has, and the composition may really crystallise or unmix.", "cell": "Number 3 of 6. One cell's values scatter about the glass's.", "atoms_in_the_cell": {"Al": 6, "Ca": 5, "Mg": 5, "N": 26, "O": 32, "Si": 26}, "structure": {"method": "A learned potential's quench, last relaxed in r²SCAN+rVV10 by our DFT code.", "cubic_cell_side_angstrom": 10.747, "positions_angstrom": {"Al": [[9.78, 2.73, 9.15], [3.26, 1.46, 5.75], [4.75, 6.59, 5.49], [3.2, 8.59, 6.81], [0.8, 2.63, 0.83], [2.51, 7.79, 3.83]], "Ca": [[2.3, 5.03, 6.27], [10.2, 6.35, 3.43], [5.97, 5.87, 8.4], [7.98, 8.45, 0.54], [3.91, 3.97, 0.09]], "Mg": [[8.22, 1.61, 1.09], [2.33, 6.18, 1.13], [9.42, 4.77, 6.12], [0.18, 10.7, 9.68], [9.09, 2.02, 3.78]], "N": [[5.08, 8.11, 6.54], [3.95, 8.93, 3.68], [10.05, 1.9, 1.92], [3.82, 6.55, 10.02], [8.84, 10.29, 9.01], [7.94, 9.02, 6.43], [0.22, 8.87, 10.63], [1.4, 7.5, 2.4], [1.59, 4.25, 0.35], [4.36, 10.62, 1.41], [5.55, 3.3, 9.12], [5.98, 10.33, 4.96], [7.07, 1.54, 2.98], [4.25, 0.76, 9.31], [4.59, 2.28, 6.75], [1.92, 1.35, 1.67], [2.73, 9.01, 8.62], [8.15, 2.18, 9.7], [1.82, 2.55, 6.03], [4.34, 2.66, 2.18], [10.46, 8.31, 7.75], [1.66, 0.84, 8.21], [6.61, 9.42, 2.43], [10.08, 4.49, 9.43], [3.59, 0.91, 4.01], [1.19, 6.52, 9.43]], "O": [[3.2, 6.43, 4.71], [0.24, 6.13, 5.96], [6.7, 0.27, 10.58], [4.15, 3.79, 4.61], [10.31, 2.51, 7.51], [3.58, 5.13, 2.18], [6.14, 6.32, 4.53], [0.56, 1.15, 4.09], [2.88, 6.87, 7.41], [7.56, 4.84, 9.99], [0.22, 9.97, 2.37], [6.52, 0.87, 8.0], [9.89, 10.48, 6.38], [9.55, 7.78, 1.92], [1.72, 3.84, 8.36], [9.2, 6.99, 9.71], [6.65, 2.98, 0.85], [5.06, 9.1, 10.06], [8.56, 10.54, 4.05], [0.17, 1.86, 10.12], [10.03, 8.29, 4.95], [1.86, 3.56, 3.56], [4.64, 7.77, 1.47], [10.22, 3.37, 4.8], [1.74, 8.39, 5.62], [6.48, 7.07, 10.32], [4.73, 5.13, 6.63], [3.52, 10.36, 6.17], [8.54, 5.29, 4.42], [6.5, 4.23, 2.97], [8.27, 5.51, 7.61], [6.67, 3.82, 5.51]], "Si": [[6.96, 10.65, 3.5], [0.5, 0.8, 2.46], [5.2, 1.87, 8.27], [2.89, 10.66, 8.69], [0.98, 4.77, 9.62], [6.07, 2.79, 2.39], [0.24, 8.51, 1.59], [9.12, 9.61, 5.24], [10.68, 7.71, 9.42], [6.95, 3.35, 10.02], [5.06, 10.62, 10.6], [5.1, 3.68, 5.95], [4.25, 10.25, 4.65], [7.6, 0.64, 9.19], [6.32, 9.11, 6.07], [5.01, 7.57, 10.66], [1.18, 2.36, 7.61], [2.7, 7.27, 8.98], [6.99, 4.98, 4.33], [9.22, 9.52, 7.58], [3.49, 1.12, 2.3], [3.45, 3.88, 3.14], [8.82, 5.5, 9.13], [0.31, 7.74, 6.19], [4.95, 9.14, 2.29], [0.91, 2.67, 4.62]]}}, "density": {"method": "The volume that VASP's r²SCAN+rVV10 gave after the learned potential's quench.", "known_error": "It was 4% from the measured density (root mean square) in 45 oxide glasses and dense films.", "g_per_cm3": 2.8}, "thermal_conductivity": {"method": "Calculated by the harmonic theory of Allen and Feldman, in r²SCAN+rVV10 without spin, by our plane-wave PAW DFT code. That relaxed the cell's atoms again at its volume, to 0.003 eV/Å, and found its force constants by perturbation theory, at 500 eV and Γ. They were interpolated to 4×4×4 wavevectors, with the long-ranged forces of the Born charges. A mode's diffusivity sums its couplings to the others by the heat flux, and we gave that sum's delta function a Gaussian's standard deviation of 1.5 meV, which is four spacings of the lower half of the modes. The modes have Bose–Einstein statistics, and the structure is frozen at every temperature. Anharmonicity, the long free paths of sound waves, any electrons' heat and a film's interfaces are left out.", "known_error": "It usually reads low, and it failed its check on films. For about 55 bulk oxide glasses at room temperature, it gave a median 0.8 of the measured value, and 0.65 to 1.1 for eight in ten. About a quarter of those were measured as diffusivities, which we multiplied by our own heat capacities. For 19 oxide and nitride films the median was 0.8 too, but that range was 0.5 to 1.6, and it predicted the changes between one laboratory's films no better than assuming none. In–Zn and In–Ga–Zn oxides read 0.45 to 0.75, and no oxide of Hf or Zr could be checked. Other temperatures are nearly unchecked, and the cold values can be much lower still, as Si₃N₄'s was at 100 K.", "at_300_k_w_per_m_k": 1.05, "along_x_y_and_z_at_300_k_w_per_m_k": [1.12, 1.02, 1.02], "by_temperature_w_per_m_k": {"100 K": 0.456, "150 K": 0.685, "200 K": 0.849, "250 K": 0.967, "300 K": 1.05, "400 K": 1.17, "500 K": 1.24, "600 K": 1.28}}, "dielectric_response": {"method": "Perturbation theory in r²SCAN+rVV10 by our DFT code, on a shifted 2×2×2 mesh, with the ions' part from the harmonic modes at Γ. One soft mode can dominate that part in a cell.", "known_error": "These weren't themselves checked against measurements. In 356 oxide cells both constants were a median 2% above those of a method in VASP, whose static constant erred by about 25% against measured oxides. That one was 1.6 to 1.8 times too high for five of nine films with much La or Zr, and only 0.4 to 0.6 of the four highest measured constants, those of Nb₂O₅, SrTa₂O₆, LaLuO₃ and a bismuth borate.", "electronic_dielectric_constant": 3.17, "static_dielectric_constant": 8.04, "mean_born_charges_e": {"Al": 2.65, "Ca": 2.44, "Mg": 2.06, "N": -2.24, "O": -1.9, "Si": 3.1}}, "run_times": ["r²SCAN+rVV10 relaxation, perturbation theory with a field and Allen–Feldman sums in our DFT code (100 atoms): 415 s on 16 vCPUs (AMD EPYC)."]}